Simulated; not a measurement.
{"series": "Selective deposition: W(CO)₆ [hexacarbonyltungsten] on each surface", "what_changes": "the surface", "about": "These values are gathered from the members' own records, and the series may have further members that aren't given here. A pair of members is compared in the methods that have both. The methods disagree on it if two put it in opposite orders, each by more than any stated margin, and it's otherwise too close to tell if one is within that margin. Signs are counted likewise. A percentage is null where the mean size is within the margin. Agreement between methods doesn't show that they're right.", "quantities": [{"quantity": "the whole molecule's adsorption energy, in eV", "methods_and_checks": ["Plane-wave PAW DFT on slabs in the DFT code. Learned potentials proposed the structures, r²SCAN+rVV10 converged them, and any other method is a single point on those. Energies have no zero-point terms. The fastest of the searched reactions is taken for each member, by transition-state theory at 250 °C and 10 Pa, so its sort can change along the series. No rate can exceed the gas's collisions with a site. A star marks what is bound to the surface, and an amorphous face is one small patch, whose sites may not be typical. A product can fall back until its by-product leaves, or until a further step uses it up, which is assumed to take a second. An H atom that splits off an arriving molecule on a metal is assumed not to return. This method's transition states missed our check against measurements: r²SCAN+rVV10 put 18 of 19, mostly of small molecules on silicon and metals, lower against the gas than experiments do, and was off by 0.38 eV on average (76% of their mean size, or 3.7 decades in a rate at 250 °C), and rev-vdW-DF2 by 0.30 eV (59%). A second check judged r²SCAN+rVV10's mean errors by pass marks that we fixed beforehand. Its measurements are mostly of small molecules, and its desorptions mostly of weakly bound ones, near 200 K. The 55 free-energy barriers to desorption from metals were 22% off, mostly too high, which passes, but is no better than guessing one value for all (rev-vdW-DF2 was 30% off, mostly too low, and misses). Without Au and Ag r²SCAN+rVV10's error is 32%, which would miss. The 31 on bare oxides and graphite were 18% off, which passes (rev-vdW-DF2 was 29% off, and misses). The 20 prefactors of desorption were 1.5 decades off, mostly too high, which only just passes, but is no better than guessing one value for all. The 16 free-energy barriers to a first reaction on metals were 26% off, mostly too low, which misses (rev-vdW-DF2 was 26% off, mostly too low, and misses). The 14 free-energy barriers to a layer's decomposition on metals were 51% off, mostly too high, which misses, and is no better than guessing one value for all (rev-vdW-DF2 was 50% off, and misses). The worst was four times too high, in a perfect layer that left its fragments no free site, and 3 more layers gave no value. The 10 chances that a precursor reacts at a collision were 4.2 decades off, too high in 8, which misses, and is no better than guessing one value for all (rev-vdW-DF2 was 4.0 decades off, too high in 8, and misses). About half of those references are our estimates from the dose that saturates a face, whereas the calculation is for its best site. The 12 chances that H₂ or CH₄ reacts at a collision with a metal were 1.6 decades off, too high in 12, which passes (rev-vdW-DF2 was 1.0 decades off, too high in 10, and passes). The 43 full layers' densities were 27% off, which misses. On metals the outcome was right for 42 of 43 molecules that react on heating, and 18 of 27 that leave whole, which misses. Another 5 of its slowest cases hadn't ended. No rate was checked for a precursor of Mo, Ru or Hf, on a native oxide, or for any precursor on a layer. These are calculated steps on ideal slabs, and no forecast of whether or where a film grows, even where the methods agree. A rule that we built on such steps called 22 of 50 published cases of selective deposition rightly (44%), where always saying “no selectivity” gets 25."], "members": [{"member": "amorphous Al₂O₃ with 7.2 OH per nm²", "note": "One of the face's protons moved to, or well towards, another atom under the bound molecule. The binding includes that, and no barrier to it was searched for.", "r²SCAN+rVV10": -0.81, "rev-vdW-DF2": -0.61, "optB88-vdW": -0.86, "HSE06-D3(BJ)": -0.91, "ωB97M-V": -0.86}, {"member": "amorphous SiO₂ with 4.1 OH per nm²", "r²SCAN+rVV10": -0.77, "rev-vdW-DF2": -0.64, "optB88-vdW": -0.96, "HSE06-D3(BJ)": -0.91, "ωB97M-V": -0.79}, {"member": "amorphous Si₃N₄ with 4.3 NH₂ and 4.3 NH per nm²", "r²SCAN+rVV10": -0.58, "rev-vdW-DF2": -0.47, "optB88-vdW": -0.68, "HSE06-D3(BJ)": -0.72, "ωB97M-V": -0.63}, {"member": "bare TiN(100)", "r²SCAN+rVV10": -1.71, "rev-vdW-DF2": -1.13, "optB88-vdW": -1.37}, {"member": "bare W(110)", "note": "The bound molecule has a bond far longer than in the gas (W–C, by 26%), so it's only loosely called whole.", "r²SCAN+rVV10": -5.54, "rev-vdW-DF2": -4.77, "optB88-vdW": -4.42}], "agreement": {"margin": 0.03, "all methods": {"on_each_member's_sign": {"agree": 5, "disagree": 0}, "on_each_pair's_order": {"agree": 9, "disagree": 1}}, "rev-vdW-DF2 against r²SCAN+rVV10": {"on_each_member's_sign": {"agree": 5, "disagree": 0}, "on_each_pair's_order": {"agree": 9, "disagree": 0, "too_close_to_tell": 1}, "mean_difference": 0.358, "mean_absolute_difference_as_percent_of_the_mean_size": 19.0, "mean_absolute_difference_in_changes_between_members_as_percent_of_their_mean_size": 16.3}, "optB88-vdW against r²SCAN+rVV10": {"on_each_member's_sign": {"agree": 5, "disagree": 0}, "on_each_pair's_order": {"agree": 9, "disagree": 1}, "mean_difference": 0.224, "mean_absolute_difference_as_percent_of_the_mean_size": 19.1, "mean_absolute_difference_in_changes_between_members_as_percent_of_their_mean_size": 28.2}, "HSE06-D3(BJ) against r²SCAN+rVV10": {"on_each_member's_sign": {"agree": 3, "disagree": 0}, "on_each_pair's_order": {"agree": 2, "disagree": 0, "too_close_to_tell": 1}, "mean_difference": -0.127, "mean_absolute_difference_as_percent_of_the_mean_size": 17.6, "mean_absolute_difference_in_changes_between_members_as_percent_of_their_mean_size": 17.4}, "ωB97M-V against r²SCAN+rVV10": {"on_each_member's_sign": {"agree": 3, "disagree": 0}, "on_each_pair's_order": {"agree": 3, "disagree": 0}, "mean_difference": -0.04, "mean_absolute_difference_as_percent_of_the_mean_size": 5.6, "mean_absolute_difference_in_changes_between_members_as_percent_of_their_mean_size": 13.0}}}, {"quantity": "the energy of the fastest reaction's top, from the reactants, in eV", "methods_and_checks": ["Plane-wave PAW DFT on slabs in the DFT code. Learned potentials proposed the structures, r²SCAN+rVV10 converged them, and any other method is a single point on those. Energies have no zero-point terms. The fastest of the searched reactions is taken for each member, by transition-state theory at 250 °C and 10 Pa, so its sort can change along the series. No rate can exceed the gas's collisions with a site. A star marks what is bound to the surface, and an amorphous face is one small patch, whose sites may not be typical. A product can fall back until its by-product leaves, or until a further step uses it up, which is assumed to take a second. An H atom that splits off an arriving molecule on a metal is assumed not to return. This method's transition states missed our check against measurements: r²SCAN+rVV10 put 18 of 19, mostly of small molecules on silicon and metals, lower against the gas than experiments do, and was off by 0.38 eV on average (76% of their mean size, or 3.7 decades in a rate at 250 °C), and rev-vdW-DF2 by 0.30 eV (59%). A second check judged r²SCAN+rVV10's mean errors by pass marks that we fixed beforehand. Its measurements are mostly of small molecules, and its desorptions mostly of weakly bound ones, near 200 K. The 55 free-energy barriers to desorption from metals were 22% off, mostly too high, which passes, but is no better than guessing one value for all (rev-vdW-DF2 was 30% off, mostly too low, and misses). Without Au and Ag r²SCAN+rVV10's error is 32%, which would miss. The 31 on bare oxides and graphite were 18% off, which passes (rev-vdW-DF2 was 29% off, and misses). The 20 prefactors of desorption were 1.5 decades off, mostly too high, which only just passes, but is no better than guessing one value for all. The 16 free-energy barriers to a first reaction on metals were 26% off, mostly too low, which misses (rev-vdW-DF2 was 26% off, mostly too low, and misses). The 14 free-energy barriers to a layer's decomposition on metals were 51% off, mostly too high, which misses, and is no better than guessing one value for all (rev-vdW-DF2 was 50% off, and misses). The worst was four times too high, in a perfect layer that left its fragments no free site, and 3 more layers gave no value. The 10 chances that a precursor reacts at a collision were 4.2 decades off, too high in 8, which misses, and is no better than guessing one value for all (rev-vdW-DF2 was 4.0 decades off, too high in 8, and misses). About half of those references are our estimates from the dose that saturates a face, whereas the calculation is for its best site. The 12 chances that H₂ or CH₄ reacts at a collision with a metal were 1.6 decades off, too high in 12, which passes (rev-vdW-DF2 was 1.0 decades off, too high in 10, and passes). The 43 full layers' densities were 27% off, which misses. On metals the outcome was right for 42 of 43 molecules that react on heating, and 18 of 27 that leave whole, which misses. Another 5 of its slowest cases hadn't ended. No rate was checked for a precursor of Mo, Ru or Hf, on a native oxide, or for any precursor on a layer. These are calculated steps on ideal slabs, and no forecast of whether or where a film grows, even where the methods agree. A rule that we built on such steps called 22 of 50 published cases of selective deposition rightly (44%), where always saying “no selectivity” gets 25."], "members": [{"member": "amorphous Al₂O₃ with 7.2 OH per nm²", "note": "W(CO)₆ → W(CO)₅* + CO. One of the face's protons moved to, or well towards, another atom under the bound molecule. The binding includes that, and no barrier to it was searched for.", "r²SCAN+rVV10": 0.53, "rev-vdW-DF2": 0.69, "optB88-vdW": 0.39, "HSE06-D3(BJ)": 0.47, "ωB97M-V": 0.58}, {"member": "amorphous SiO₂ with 4.1 OH per nm²", "note": "W(CO)₆ → W(CO)₅* + CO.", "r²SCAN+rVV10": 0.58, "rev-vdW-DF2": 0.71, "optB88-vdW": 0.33, "HSE06-D3(BJ)": 0.44, "ωB97M-V": 0.41}, {"member": "amorphous Si₃N₄ with 4.3 NH₂ and 4.3 NH per nm²", "note": "W(CO)₆ → W(CO)₅* + CO.", "r²SCAN+rVV10": 0.7, "rev-vdW-DF2": 0.8, "optB88-vdW": 0.57, "HSE06-D3(BJ)": 0.64, "ωB97M-V": 0.75}, {"member": "bare TiN(100)", "note": "W(CO)₆ → W(CO)₅* + CO*.", "r²SCAN+rVV10": -1.14, "rev-vdW-DF2": -0.61, "optB88-vdW": -0.86}, {"member": "bare W(110)", "note": "W(CO)₆ → W(CO)₅* + CO*. Another proposed path, which might be lower, came to nothing in DFT. The bound molecule has a bond far longer than in the gas (W–C, by 26%), so it's only loosely called whole.", "r²SCAN+rVV10": -5.43, "rev-vdW-DF2": -4.61, "optB88-vdW": -4.24}], "agreement": {"margin": 0.03, "all methods": {"on_each_member's_sign": {"agree": 5, "disagree": 0}, "on_each_pair's_order": {"agree": 9, "disagree": 1}}, "rev-vdW-DF2 against r²SCAN+rVV10": {"on_each_member's_sign": {"agree": 5, "disagree": 0}, "on_each_pair's_order": {"agree": 9, "disagree": 0, "too_close_to_tell": 1}, "mean_difference": 0.348, "mean_absolute_difference_as_percent_of_the_mean_size": 20.8, "mean_absolute_difference_in_changes_between_members_as_percent_of_their_mean_size": 13.2}, "optB88-vdW against r²SCAN+rVV10": {"on_each_member's_sign": {"agree": 5, "disagree": 0}, "on_each_pair's_order": {"agree": 9, "disagree": 1}, "mean_difference": 0.19, "mean_absolute_difference_as_percent_of_the_mean_size": 23.7, "mean_absolute_difference_in_changes_between_members_as_percent_of_their_mean_size": 23.6}, "HSE06-D3(BJ) against r²SCAN+rVV10": {"on_each_member's_sign": {"agree": 3, "disagree": 0}, "on_each_pair's_order": {"agree": 2, "disagree": 0, "too_close_to_tell": 1}, "mean_difference": -0.0867, "mean_absolute_difference_as_percent_of_the_mean_size": 14.4, "mean_absolute_difference_in_changes_between_members_as_percent_of_their_mean_size": 47.1}, "ωB97M-V against r²SCAN+rVV10": {"on_each_member's_sign": {"agree": 3, "disagree": 0}, "on_each_pair's_order": {"agree": 2, "disagree": 1}, "mean_difference": -0.0233, "mean_absolute_difference_as_percent_of_the_mean_size": 14.9, "mean_absolute_difference_in_changes_between_members_as_percent_of_their_mean_size": 129.4}}}, {"quantity": "the fastest reaction's barrier from the bound molecule, in eV", "methods_and_checks": ["Plane-wave PAW DFT on slabs in the DFT code. Learned potentials proposed the structures, r²SCAN+rVV10 converged them, and any other method is a single point on those. Energies have no zero-point terms. The fastest of the searched reactions is taken for each member, by transition-state theory at 250 °C and 10 Pa, so its sort can change along the series. No rate can exceed the gas's collisions with a site. A star marks what is bound to the surface, and an amorphous face is one small patch, whose sites may not be typical. A product can fall back until its by-product leaves, or until a further step uses it up, which is assumed to take a second. An H atom that splits off an arriving molecule on a metal is assumed not to return. This method's transition states missed our check against measurements: r²SCAN+rVV10 put 18 of 19, mostly of small molecules on silicon and metals, lower against the gas than experiments do, and was off by 0.38 eV on average (76% of their mean size, or 3.7 decades in a rate at 250 °C), and rev-vdW-DF2 by 0.30 eV (59%). A second check judged r²SCAN+rVV10's mean errors by pass marks that we fixed beforehand. Its measurements are mostly of small molecules, and its desorptions mostly of weakly bound ones, near 200 K. The 55 free-energy barriers to desorption from metals were 22% off, mostly too high, which passes, but is no better than guessing one value for all (rev-vdW-DF2 was 30% off, mostly too low, and misses). Without Au and Ag r²SCAN+rVV10's error is 32%, which would miss. The 31 on bare oxides and graphite were 18% off, which passes (rev-vdW-DF2 was 29% off, and misses). The 20 prefactors of desorption were 1.5 decades off, mostly too high, which only just passes, but is no better than guessing one value for all. The 16 free-energy barriers to a first reaction on metals were 26% off, mostly too low, which misses (rev-vdW-DF2 was 26% off, mostly too low, and misses). The 14 free-energy barriers to a layer's decomposition on metals were 51% off, mostly too high, which misses, and is no better than guessing one value for all (rev-vdW-DF2 was 50% off, and misses). The worst was four times too high, in a perfect layer that left its fragments no free site, and 3 more layers gave no value. The 10 chances that a precursor reacts at a collision were 4.2 decades off, too high in 8, which misses, and is no better than guessing one value for all (rev-vdW-DF2 was 4.0 decades off, too high in 8, and misses). About half of those references are our estimates from the dose that saturates a face, whereas the calculation is for its best site. The 12 chances that H₂ or CH₄ reacts at a collision with a metal were 1.6 decades off, too high in 12, which passes (rev-vdW-DF2 was 1.0 decades off, too high in 10, and passes). The 43 full layers' densities were 27% off, which misses. On metals the outcome was right for 42 of 43 molecules that react on heating, and 18 of 27 that leave whole, which misses. Another 5 of its slowest cases hadn't ended. No rate was checked for a precursor of Mo, Ru or Hf, on a native oxide, or for any precursor on a layer. These are calculated steps on ideal slabs, and no forecast of whether or where a film grows, even where the methods agree. A rule that we built on such steps called 22 of 50 published cases of selective deposition rightly (44%), where always saying “no selectivity” gets 25."], "members": [{"member": "amorphous Al₂O₃ with 7.2 OH per nm²", "note": "W(CO)₆ → W(CO)₅* + CO. One of the face's protons moved to, or well towards, another atom under the bound molecule. The binding includes that, and no barrier to it was searched for.", "r²SCAN+rVV10": 1.35, "rev-vdW-DF2": 1.3, "optB88-vdW": 1.25, "HSE06-D3(BJ)": 1.38, "ωB97M-V": 1.44}, {"member": "amorphous SiO₂ with 4.1 OH per nm²", "note": "W(CO)₆ → W(CO)₅* + CO.", "r²SCAN+rVV10": 1.35, "rev-vdW-DF2": 1.36, "optB88-vdW": 1.29, "HSE06-D3(BJ)": 1.36, "ωB97M-V": 1.2}, {"member": "amorphous Si₃N₄ with 4.3 NH₂ and 4.3 NH per nm²", "note": "W(CO)₆ → W(CO)₅* + CO.", "r²SCAN+rVV10": 1.28, "rev-vdW-DF2": 1.27, "optB88-vdW": 1.25, "HSE06-D3(BJ)": 1.36, "ωB97M-V": 1.39}, {"member": "bare TiN(100)", "note": "W(CO)₆ → W(CO)₅* + CO*.", "r²SCAN+rVV10": 0.56, "rev-vdW-DF2": 0.53, "optB88-vdW": 0.51}, {"member": "bare W(110)", "note": "W(CO)₆ → W(CO)₅* + CO*. Another proposed path, which might be lower, came to nothing in DFT. The bound molecule has a bond far longer than in the gas (W–C, by 26%), so it's only loosely called whole.", "r²SCAN+rVV10": 0.11, "rev-vdW-DF2": 0.16, "optB88-vdW": 0.18}], "agreement": {"margin": 0.03, "all methods": {"on_each_member's_sign": {"agree": 5, "disagree": 0}, "on_each_pair's_order": {"agree": 7, "disagree": 2, "too_close_to_tell": 1}}, "rev-vdW-DF2 against r²SCAN+rVV10": {"on_each_member's_sign": {"agree": 5, "disagree": 0}, "on_each_pair's_order": {"agree": 8, "disagree": 0, "too_close_to_tell": 2}, "mean_difference": -0.006, "mean_absolute_difference_as_percent_of_the_mean_size": 3.2, "mean_absolute_difference_in_changes_between_members_as_percent_of_their_mean_size": 7.3}, "optB88-vdW against r²SCAN+rVV10": {"on_each_member's_sign": {"agree": 5, "disagree": 0}, "on_each_pair's_order": {"agree": 8, "disagree": 0, "too_close_to_tell": 2}, "mean_difference": -0.034, "mean_absolute_difference_as_percent_of_the_mean_size": 6.7, "mean_absolute_difference_in_changes_between_members_as_percent_of_their_mean_size": 11.3}, "HSE06-D3(BJ) against r²SCAN+rVV10": {"on_each_member's_sign": {"agree": 3, "disagree": 0}, "on_each_pair's_order": {"agree": 0, "disagree": 0, "too_close_to_tell": 3}, "mean_difference": 0.04, "mean_absolute_difference_as_percent_of_the_mean_size": 3.0, "mean_absolute_difference_in_changes_between_members_as_percent_of_their_mean_size": 100.0}, "ωB97M-V against r²SCAN+rVV10": {"on_each_member's_sign": {"agree": 3, "disagree": 0}, "on_each_pair's_order": {"agree": 1, "disagree": 1, "too_close_to_tell": 1}, "mean_difference": 0.0167, "mean_absolute_difference_as_percent_of_the_mean_size": 8.8, "mean_absolute_difference_in_changes_between_members_as_percent_of_their_mean_size": 371.4}}}, {"quantity": "the fastest reaction's effective free-energy barrier G at 250 °C and 10 Pa, in eV, such that its rate for a site is (kT/h) exp(−G/kT)", "methods_and_checks": ["Plane-wave PAW DFT on slabs in the DFT code. Learned potentials proposed the structures, r²SCAN+rVV10 converged them, and any other method is a single point on those. Energies have no zero-point terms. The fastest of the searched reactions is taken for each member, by transition-state theory at 250 °C and 10 Pa, so its sort can change along the series. No rate can exceed the gas's collisions with a site. A star marks what is bound to the surface, and an amorphous face is one small patch, whose sites may not be typical. A product can fall back until its by-product leaves, or until a further step uses it up, which is assumed to take a second. An H atom that splits off an arriving molecule on a metal is assumed not to return. This method's transition states missed our check against measurements: r²SCAN+rVV10 put 18 of 19, mostly of small molecules on silicon and metals, lower against the gas than experiments do, and was off by 0.38 eV on average (76% of their mean size, or 3.7 decades in a rate at 250 °C), and rev-vdW-DF2 by 0.30 eV (59%). A second check judged r²SCAN+rVV10's mean errors by pass marks that we fixed beforehand. Its measurements are mostly of small molecules, and its desorptions mostly of weakly bound ones, near 200 K. The 55 free-energy barriers to desorption from metals were 22% off, mostly too high, which passes, but is no better than guessing one value for all (rev-vdW-DF2 was 30% off, mostly too low, and misses). Without Au and Ag r²SCAN+rVV10's error is 32%, which would miss. The 31 on bare oxides and graphite were 18% off, which passes (rev-vdW-DF2 was 29% off, and misses). The 20 prefactors of desorption were 1.5 decades off, mostly too high, which only just passes, but is no better than guessing one value for all. The 16 free-energy barriers to a first reaction on metals were 26% off, mostly too low, which misses (rev-vdW-DF2 was 26% off, mostly too low, and misses). The 14 free-energy barriers to a layer's decomposition on metals were 51% off, mostly too high, which misses, and is no better than guessing one value for all (rev-vdW-DF2 was 50% off, and misses). The worst was four times too high, in a perfect layer that left its fragments no free site, and 3 more layers gave no value. The 10 chances that a precursor reacts at a collision were 4.2 decades off, too high in 8, which misses, and is no better than guessing one value for all (rev-vdW-DF2 was 4.0 decades off, too high in 8, and misses). About half of those references are our estimates from the dose that saturates a face, whereas the calculation is for its best site. The 12 chances that H₂ or CH₄ reacts at a collision with a metal were 1.6 decades off, too high in 12, which passes (rev-vdW-DF2 was 1.0 decades off, too high in 10, and passes). The 43 full layers' densities were 27% off, which misses. On metals the outcome was right for 42 of 43 molecules that react on heating, and 18 of 27 that leave whole, which misses. Another 5 of its slowest cases hadn't ended. No rate was checked for a precursor of Mo, Ru or Hf, on a native oxide, or for any precursor on a layer. These are calculated steps on ideal slabs, and no forecast of whether or where a film grows, even where the methods agree. A rule that we built on such steps called 22 of 50 published cases of selective deposition rightly (44%), where always saying “no selectivity” gets 25."], "members": [{"member": "amorphous Al₂O₃ with 7.2 OH per nm²", "note": "W(CO)₆ → W(CO)₅* + CO. In r²SCAN+rVV10 that rate is 10^-6.4 s⁻¹. One of the face's protons moved to, or well towards, another atom under the bound molecule. The binding includes that, and no barrier to it was searched for.", "r²SCAN+rVV10": 2.02, "rev-vdW-DF2": 2.17, "optB88-vdW": 1.88, "HSE06-D3(BJ)": 1.96, "ωB97M-V": 2.07}, {"member": "amorphous SiO₂ with 4.1 OH per nm²", "note": "W(CO)₆ → W(CO)₅* + CO. In r²SCAN+rVV10 that rate is 10^-6.9 s⁻¹.", "r²SCAN+rVV10": 2.07, "rev-vdW-DF2": 2.2, "optB88-vdW": 1.81, "HSE06-D3(BJ)": 1.93, "ωB97M-V": 1.89}, {"member": "amorphous Si₃N₄ with 4.3 NH₂ and 4.3 NH per nm²", "note": "W(CO)₆ → W(CO)₅* + CO. In r²SCAN+rVV10 that rate is 10^-8.1 s⁻¹.", "r²SCAN+rVV10": 2.2, "rev-vdW-DF2": 2.3, "optB88-vdW": 2.07, "HSE06-D3(BJ)": 2.14, "ωB97M-V": 2.25}, {"member": "bare TiN(100)", "note": "W(CO)₆ → W(CO)₅* + CO*. In r²SCAN+rVV10 that rate is 10^4.1 s⁻¹.", "r²SCAN+rVV10": 0.93, "rev-vdW-DF2": 1.13, "optB88-vdW": 0.93}, {"member": "bare W(110)", "note": "W(CO)₆ → W(CO)₅* + CO*. Another proposed path, which might be lower, came to nothing in DFT. In r²SCAN+rVV10 that rate is 10^4.1 s⁻¹. Even unreacted, the molecule stays bound for over a second. The bound molecule has a bond far longer than in the gas (W–C, by 26%), so it's only loosely called whole.", "r²SCAN+rVV10": 0.93, "rev-vdW-DF2": 0.93, "optB88-vdW": 0.94}], "agreement": {"margin": 0.05, "all methods": {"on_each_member's_sign": {"agree": 5, "disagree": 0}, "on_each_pair's_order": {"agree": 8, "disagree": 0, "too_close_to_tell": 2}}, "rev-vdW-DF2 against r²SCAN+rVV10": {"on_each_member's_sign": {"agree": 5, "disagree": 0}, "on_each_pair's_order": {"agree": 8, "disagree": 0, "too_close_to_tell": 2}, "mean_difference": 0.116, "mean_absolute_difference_as_percent_of_the_mean_size": 7.1, "mean_absolute_difference_in_changes_between_members_as_percent_of_their_mean_size": 12.2}, "optB88-vdW against r²SCAN+rVV10": {"on_each_member's_sign": {"agree": 5, "disagree": 0}, "on_each_pair's_order": {"agree": 8, "disagree": 0, "too_close_to_tell": 2}, "mean_difference": -0.104, "mean_absolute_difference_as_percent_of_the_mean_size": 6.6, "mean_absolute_difference_in_changes_between_members_as_percent_of_their_mean_size": 18.5}, "HSE06-D3(BJ) against r²SCAN+rVV10": {"on_each_member's_sign": {"agree": 3, "disagree": 0}, "on_each_pair's_order": {"agree": 2, "disagree": 0, "too_close_to_tell": 1}, "mean_difference": -0.0867, "mean_absolute_difference_as_percent_of_the_mean_size": 4.1, "mean_absolute_difference_in_changes_between_members_as_percent_of_their_mean_size": 44.4}, "ωB97M-V against r²SCAN+rVV10": {"on_each_member's_sign": {"agree": 3, "disagree": 0}, "on_each_pair's_order": {"agree": 2, "disagree": 0, "too_close_to_tell": 1}, "mean_difference": -0.0267, "mean_absolute_difference_as_percent_of_the_mean_size": 4.5, "mean_absolute_difference_in_changes_between_members_as_percent_of_their_mean_size": 127.8}}}]}